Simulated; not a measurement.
{"material": "amorphous Zr₀.₇Hf₀.₃O₁.₂₂N₀.₅₂ on 4H-SiC", "family": "amorphous insulators on GaN and silicon carbide", "design": {"channel": "4H-SiC", "host": "Zr", "guest": "Hf", "share": 0.3, "nitrogen": 0.3}, "what": "one cell of amorphous Zr₀.₇Hf₀.₃O₁.₂₂N₀.₅₂", "formula": "Hf11Zr26N20O44", "method": "Quenched from the melt with the learned potential PET-MAD, which also gave the vibrations, and relaxed with its cell in r²SCAN (our DFT code). The gap with vibrations is from one snapshot, so its difference from the gap at rest is noisy. A gap is at Γ. It passes over one filled level for every 20 anions, and up to as many empty ones that are spread over fewer than ten atoms. The optical permittivity is from r²SCAN in VASP.", "check_against_measurements": {"summary": "Barriers for holes were compared with 18 photoemission values from three groups, mostly of simple oxides on GaN. A change of insulator within one group's values was 0.63 eV off, against 1.03 eV for predicting no change, but among the metal oxides alone it was hardly better than predicting no change. Barriers for electrons failed the same check (1.6 eV off, no better than no change), and oxynitrides, the interface's own dipole and the other properties are unchecked.", "properties": {"barrier for holes": {"bar": "missed, with an error in a change of 0.63 eV, where 0.5 was allowed and predicting no change gives 1.03", "least_change_taken_as_resolved": "0.65 eV"}}, "failed": {"barrier for electrons": "an error in a change of 1.63 eV, against a bar of 0.50 and 1.60 for predicting no change"}}, "known_limit": "Against 12 measured cases on GaN and SiC, ten of this method's conduction edges were within about 0.8 eV, as often high as low. MgO's was about 3 eV too low, and that of an oxide of Al and Ti 1.5 eV too high. So a change in the barrier for electrons between insulators was no better than predicting none.", "caveats": ["By our own rule, a cell is partly crystallised if its cations' strongest Bragg peak is over half a perfect crystal's. Glassy ones have 0.15 to 0.4 of it, and some lie between.", "The hybrid's gaps of these glasses can miss those of real films by about 2 eV either way. Silica's is 9.9 eV against a measured 8.9 (Afanas'ev and Stesmans, 2000), and MgO's barriers on GaN are 2.3 eV for holes and 0.1 for electrons, against a measured 1.2 and 2.8 (Supardan and colleagues, 2019)."], "quench_ps": 13.8, "partly_crystallised": false, "density_g_cm3": 6.442, "optical_permittivity_zz": 5.34, "gap_ev": {"r2scan": 3.072, "hse06": 3.889, "dielectric_dependent_pbe0": 4.144, "dielectric_dependent_pbe0_with_vibrations": 3.987}, "cations": {"Hf": {"anions_around": 5.909, "median_bond_angstrom": 2.096}, "Zr": {"anions_around": 5.962, "median_bond_angstrom": 2.14}}, "largest_force_left_ev_angstrom": 0.062, "structure_from_learned_potential": {"lattice_angstrom": [[11.1, 0.0, 0.0], [0.0, 11.1, 0.0], [0.0, 0.0, 11.1]], "sites_fractional": [["O", 0.3869, 0.1923, 0.7501], ["N", 0.7626, 0.5475, 0.8322], ["N", 0.9377, 0.2267, 0.4189], ["O", 0.0332, 0.9911, 0.4096], ["Zr", 0.5557, 0.1246, 0.7889], ["N", 0.9176, 0.8145, 0.8918], ["O", 0.3041, 0.2207, 0.2434], ["O", 0.0575, 0.7604, 0.4747], ["N", 0.1315, 0.462, 0.2832], ["Hf", 0.8377, 0.1537, 0.7975], ["Hf", 0.8097, 0.9359, 0.0087], ["O", 0.0619, 0.7057, 0.2386], ["O", 0.6191, 0.3893, 0.0828], ["Hf", 0.5438, 0.7552, 0.0348], ["O", 0.8672, 0.7518, 0.6351], ["O", 0.525, 0.1666, 0.1574], ["Hf", 0.4324, 0.7243, 0.3663], ["O", 0.6533, 0.437, 0.3268], ["O", 0.9107, 0.2944, 0.7014], ["O", 0.5369, 0.2566, 0.9259], ["Zr", 0.4046, 0.2771, 0.0666], ["Zr", 0.0322, 0.3035, 0.5578], ["O", 0.9392, 0.0293, 0.6865], ["Zr", 0.395, 0.0335, 0.1874], ["O", 0.4868, 0.0471, 0.5859], ["Zr", 0.5466, 0.5192, 0.2021], ["Zr", 0.6264, 0.1688, 0.516], ["Zr", 0.7603, 0.7012, 0.4857], ["N", 0.1839, 0.3008, 0.6833], ["O", 0.9472, 0.4571, 0.5184], ["Zr", 0.1219, 0.8541, 0.3157], ["N", 0.8587, 0.5954, 0.3567], ["N", 0.463, 0.2824, 0.4878], ["Zr", 0.5507, 0.4463, 0.4976], ["Hf", 0.6537, 0.9078, 0.3223], ["O", 0.6398, 0.787, 0.6791], ["Hf", 0.9573, 0.2049, 0.0603], ["Zr", 0.3288, 0.1798, 0.5726], ["Zr", 0.0563, 0.5848, 0.4025], ["Zr", 0.309, 0.598, 0.9265], ["O", 0.0961, 0.3138, 0.0023], ["Zr", 0.6793, 0.2119, 0.0513], ["N", 0.3203, 0.1283, 0.0018], ["O", 0.7207, 0.3296, 0.5094], ["Zr", 0.1587, 0.1399, 0.3325], ["Zr", 0.0375, 0.7414, 0.028], ["Zr", 0.8866, 0.0783, 0.3197], ["Zr", 0.2247, 0.7439, 0.5977], ["N", 0.6999, 0.1159, 0.6759], ["O", 0.4548, 0.4803, 0.6705], ["O", 0.6948, 0.5509, 0.575], ["O", 0.38, 0.4322, 0.1658], ["N", 0.6809, 0.6188, 0.1139], ["O", 0.4135, 0.7423, 0.5529], ["N", 0.816, 0.2922, 0.9501], ["O", 0.7974, 0.0968, 0.1395], ["N", 0.6172, 0.7368, 0.3814], ["N", 0.3358, 0.4005, 0.8894], ["N", 0.1972, 0.5547, 0.5281], ["O", 0.691, 0.0886, 0.3683], ["Zr", 0.299, 0.4018, 0.3355], ["Hf", 0.7723, 0.7314, 0.7939], ["O", 0.2609, 0.7832, 0.3964], ["N", 0.8197, 0.8804, 0.4135], ["Zr", 0.8224, 0.6981, 0.2007], ["N", 0.4344, 0.5329, 0.3783], ["O", 0.6964, 0.0761, 0.9194], ["Zr", 0.779, 0.4829, 0.0111], ["O", 0.6904, 0.8621, 0.154], ["O", 0.1585, 0.8652, 0.9536], ["O", 0.637, 0.3405, 0.7322], ["O", 0.2387, 0.624, 0.7585], ["O", 0.4945, 0.9608, 0.8213], ["O", 0.3175, 0.8614, 0.7217], ["O", 0.2488, 0.058, 0.4753], ["O", 0.0915, 0.8498, 0.6744], ["N", 0.921, 0.5894, 0.0735], ["O", 0.451, 0.9224, 0.0624], ["O", 0.3872, 0.7622, 0.9317], ["Hf", 0.5149, 0.4281, 0.8401], ["Zr", 0.2714, 0.4672, 0.6696], ["O", 0.9236, 0.8533, 0.1338], ["N", 0.0248, 0.1232, 0.2066], ["O", 0.4707, 0.9264, 0.3181], ["N", 0.1647, 0.6005, 0.0297], ["Zr", 0.7802, 0.4302, 0.6844], ["O", 0.1989, 0.2849, 0.4511], ["Zr", 0.8317, 0.3989, 0.3599], ["Hf", 0.9524, 0.8961, 0.5569], ["Zr", 0.227, 0.2327, 0.8588], ["Hf", 0.0444, 0.9468, 0.8251], ["N", 0.943, 0.0663, 0.9329], ["O", 0.1914, 0.0566, 0.8112], ["O", 0.883, 0.3613, 0.1812], ["O", 0.2259, 0.9807, 0.2352], ["Hf", 0.4855, 0.8749, 0.6556], ["O", 0.6817, 0.8196, 0.9278], ["O", 0.5054, 0.5754, 0.946], ["Zr", 0.3254, 0.9428, 0.9045], ["Zr", 0.0675, 0.4711, 0.1105], ["O", 0.454, 0.6888, 0.1834]]}, "structure_after_r2scan": {"lattice_angstrom": [[11.305, 0.24, 0.253], [0.24, 11.087, 0.143], [0.253, 0.143, 10.952]], "sites_fractional": [["O", 0.3889, 0.1693, 0.7409], ["N", 0.7896, 0.5537, 0.8336], ["N", 0.9631, 0.2278, 0.4189], ["O", 0.0337, 0.9872, 0.4111], ["Zr", 0.54, 0.1101, 0.8269], ["N", 0.9168, 0.8138, 0.8958], ["O", 0.2911, 0.2193, 0.2237], ["O", 0.0687, 0.7585, 0.4766], ["N", 0.1221, 0.4615, 0.2789], ["Hf", 0.8228, 0.157, 0.7988], ["Hf", 0.8021, 0.9324, 0.0136], ["O", 0.0853, 0.7163, 0.2353], ["O", 0.6305, 0.3905, 0.0952], ["Hf", 0.5309, 0.748, 0.0193], ["O", 0.8785, 0.7435, 0.6358], ["O", 0.5158, 0.1667, 0.1575], ["Hf", 0.4458, 0.7329, 0.3657], ["O", 0.665, 0.4528, 0.3257], ["O", 0.914, 0.2859, 0.6988], ["O", 0.5382, 0.2676, 0.9334], ["Zr", 0.3914, 0.281, 0.066], ["Zr", 0.0426, 0.3082, 0.5573], ["O", 0.921, 0.0212, 0.6899], ["Zr", 0.3926, 0.0326, 0.1768], ["O", 0.499, 0.0268, 0.5492], ["Zr", 0.5424, 0.5176, 0.2027], ["Zr", 0.6231, 0.1721, 0.5289], ["Zr", 0.7534, 0.7153, 0.4992], ["N", 0.1958, 0.2995, 0.678], ["O", 0.9464, 0.4603, 0.5252], ["Zr", 0.1365, 0.8576, 0.3185], ["N", 0.8612, 0.6033, 0.3612], ["N", 0.468, 0.2874, 0.4977], ["Zr", 0.5601, 0.4507, 0.497], ["Hf", 0.6492, 0.9296, 0.3302], ["O", 0.6515, 0.7831, 0.6693], ["Hf", 0.9526, 0.1943, 0.0562], ["Zr", 0.3324, 0.1738, 0.563], ["Zr", 0.0496, 0.5931, 0.3963], ["Zr", 0.2976, 0.5906, 0.9187], ["O", 0.093, 0.2992, 0.9935], ["Zr", 0.6774, 0.2148, 0.0662], ["N", 0.3376, 0.123, 0.9868], ["O", 0.7259, 0.3241, 0.5038], ["Zr", 0.1532, 0.1461, 0.3296], ["Zr", 0.0301, 0.7336, 0.0365], ["Zr", 0.8903, 0.0828, 0.3275], ["Zr", 0.2343, 0.7562, 0.5983], ["N", 0.674, 0.1199, 0.7005], ["O", 0.4565, 0.4849, 0.6671], ["O", 0.698, 0.5501, 0.5712], ["O", 0.3813, 0.4363, 0.1701], ["N", 0.6718, 0.6234, 0.1049], ["O", 0.4242, 0.7397, 0.5565], ["N", 0.8109, 0.2886, 0.9515], ["O", 0.8, 0.1023, 0.1508], ["N", 0.6284, 0.7468, 0.3744], ["N", 0.3344, 0.3959, 0.889], ["N", 0.2064, 0.5346, 0.5019], ["O", 0.697, 0.1042, 0.3738], ["Zr", 0.2891, 0.4234, 0.3447], ["Hf", 0.7843, 0.7349, 0.7994], ["O", 0.2748, 0.7905, 0.4041], ["N", 0.8138, 0.8941, 0.4291], ["Zr", 0.7944, 0.7003, 0.2067], ["N", 0.4431, 0.5384, 0.3801], ["O", 0.6843, 0.072, 0.9432], ["Zr", 0.7822, 0.4829, 0.015], ["O", 0.6884, 0.8775, 0.1636], ["O", 0.1498, 0.8574, 0.9543], ["O", 0.6554, 0.3603, 0.7373], ["O", 0.237, 0.6217, 0.7438], ["O", 0.4907, 0.9401, 0.8204], ["O", 0.3173, 0.8713, 0.7125], ["O", 0.245, 0.0592, 0.4708], ["O", 0.0961, 0.8583, 0.672], ["N", 0.915, 0.5859, 0.0859], ["O", 0.4371, 0.9099, 0.0547], ["O", 0.3734, 0.7516, 0.9265], ["Hf", 0.5145, 0.4284, 0.8339], ["Zr", 0.2787, 0.4639, 0.6548], ["O", 0.9069, 0.8384, 0.1399], ["N", 0.0252, 0.1132, 0.2031], ["O", 0.4712, 0.9278, 0.3102], ["N", 0.1507, 0.5847, 0.0184], ["Zr", 0.7968, 0.4415, 0.6845], ["O", 0.2106, 0.2841, 0.4448], ["Zr", 0.8367, 0.4062, 0.3643], ["Hf", 0.9513, 0.8941, 0.5589], ["Zr", 0.2266, 0.2286, 0.8555], ["Hf", 0.0373, 0.9462, 0.8274], ["N", 0.9268, 0.0617, 0.9319], ["O", 0.1786, 0.058, 0.8236], ["O", 0.8881, 0.3583, 0.1814], ["O", 0.2292, 0.9851, 0.2318], ["Hf", 0.4932, 0.8732, 0.6497], ["O", 0.6797, 0.82, 0.9306], ["O", 0.5033, 0.5703, 0.9396], ["Zr", 0.3135, 0.9351, 0.9016], ["Zr", 0.0579, 0.4549, 0.1088], ["O", 0.4539, 0.6916, 0.1822]]}, "run_times": ["r²SCAN and HSE06 on the channel's crystal in our DFT code (8 atoms): 8 s on 16 vCPUs (Intel Xeon).", "melt, quench and vibrations of the glass with PET-MAD, 6 runs (101 atoms): 1,932 to 2,300 s each on 4 vCPUs (AMD EPYC).", "r²SCAN relaxation of the glass in our DFT code, 6 runs (101 atoms): 90 to 422 s each on 16 vCPUs (AMD EPYC, Intel Xeon).", "levels of the glass in our DFT code, once with HSE06 and twice with dielectric-dependent PBE0, 6 runs (101 atoms): 323 to 860 s each on 16 vCPUs (AMD EPYC, Intel Xeon).", "melt and quench of the insulator on the channel with PET-MAD, 10 runs (277 atoms): 632 to 1,728 s each on 16 vCPUs (AMD EPYC, Intel Xeon).", "r²SCAN relaxation of the stack in our DFT code, 10 runs (373 atoms): 204 to 708 s each on 16 vCPUs (AMD EPYC, Intel Xeon)."]}